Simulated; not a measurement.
{"formula": "RuTe2", "space_group": "Pnnm", "property": "vacancy", "of": {"defect": "Te vacancy", "charge": 0}, "method": {"name": "r²SCAN supercell, relaxed in a fixed cell", "program": "dft", "known_error": "In 25 pure metals the vacancy's energy was 0.3 eV from the measured one on average and up to 1.1 eV off, and five vacancies other than O's in compounds with a gap were 0.2 to 1.1 eV too low; no alloy or metallic compound was checked, and of magnetic compounds only two oxides, whose O vacancies were 0.3 and 0.9 eV too high."}, "notes": ["It is in a supercell of 72 atoms that repeats every 12.5 Å.", "In the compound the chemical potential of Te is at most its element's, and wherever it is lower, the vacancy costs less by as much.", "Only the neutral defect was calculated, though in a crystal with a gap a charged one may cost less.", "The values leave out spin–orbit coupling."], "caution": "The crystal's structure or ground state is in some doubt; see the notes after the results.", "values": {"formation_energy_with_its_atom_put_in_its_element_eV": 3.57, "the_same_with_no_atom_moved_eV": 3.95, "element_as": "trigonal Te (space group P3_121)", "change_of_net_moment_muB": 0.0}, "structure": {"cell": {"a": 5.334, "b": 6.441, "c": 4.039}, "sites": [["Ru", "2a", 0, 0, 0], ["Te", "4g", 0.2196, 0.3671, 0]], "relaxed_in": "r²SCAN", "starting_structure": "a measured one from the Crystallography Open Database"}, "ground_state": {"method": "r²SCAN", "program": "dft", "energy_above_hull_meV_per_atom": 0, "magnetic_order": "none"}, "notes_on_the_results": {"notes": ["Relaxing moves the nearest atoms: 3 Ru by 0.08 Å outwards on average; 1 Te by 0.33 Å inwards.", "The crystal's gap in r²SCAN is 0.52 eV, and the vacancy leaves 2.0 empty states in it, about 0.2 eV above the valence band. Its filled levels lie in the valence band or near it, so any electrons that it frees lie that low, which doesn't rule out a deep donor.", "A learned potential (PET-OMat) gave DFT its first guess, and found no other low minimum by pushing the atoms around this vacancy. From the undistorted crystal, DFT reached the same energy.", "The remaining notes are on the crystal's structure and ground state.", "Without spin–orbit coupling, a narrow gap in r²SCAN of a compound of Sb, Te, Hg or Tl can be too wide as well as too narrow."]}, "run_times": {"this_property": ["The learned potential PET-OMat, relaxations of a supercell with a vacancy (71 atoms, 1 defect position): 23 s on 16 vCPUs (AMD EPYC).", "r²SCAN relaxation in a fixed cell, 3 runs (9 k-points): from 57 s (71 atoms, 5 steps) to 1.7 min (72 atoms, 4 steps) on 16 vCPUs, summing to 4.0 min.", "r²SCAN single point, 6 runs (71 atoms): from 46 s (9 k-points) to 2.5 min (9 k-points, spin-polarised) on 16 vCPUs, summing to 9.1 min.", "r²SCAN single point, 2 runs (6 atoms): 7 s (108 k-points) and 11 s (324 k-points) on 4 vCPUs (Intel Xeon).", "Together these used 3.6 vCPU-hours.", "Its runs, timed or not, include those on the perfect crystal, but not any shared ones behind its element's energy."]}}